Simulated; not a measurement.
{"formula": "RuAsTe", "space_group": "P2_1/c", "property": "Bader charges", "method": {"name": "r²SCAN, with Bader's analysis of the density", "program": "our DFT code", "known_error": "In our tests on over 100 crystals, our DFT code's and VASP's mean charges of an element differed by 0.01 e in the median, and by about 0.3 e at most, in perchlorates, where our DFT code's match a calculation with all the electrons."}, "notes": ["A Bader charge is not an oxidation state: in a salt it's usually smaller, and in an alloy it also counts how the atoms share the space.", "Our own script averages the atoms' charges, and gives any maximum of the density on a bond between two like atoms of a non-metal or metalloid to those atoms.", "The values leave out spin–orbit coupling."], "caution": "The crystal's structure or ground state is in some doubt; see the notes after the results.", "values": {"mean_charges_e": {"Ru": 0.0, "As": -0.03, "Te": 0.04}, "mean_basin_volumes_Å3": {"Ru": 16.5, "As": 18.7, "Te": 24.6}}, "structure": {"cell": {"a": 6.397, "b": 6.327, "c": 6.439, "beta": 113.4}, "sites": [["Ru", "4e", 0.2149, 0.009, 0.2057], ["As", "4e", 0.1461, 0.1437, 0.8309], ["Te", "4e", 0.344, 0.6246, 0.1342]], "relaxed_in": "r²SCAN", "starting_structure": "a calculated one from the Materials Project"}, "ground_state": {"method": "r²SCAN", "program": "our DFT code", "energy_above_hull_meV_per_atom": 0, "magnetic_order": "none"}, "notes_on_the_results": {"notes": ["The remaining notes are on the crystal's structure and ground state.", "Without spin–orbit coupling, a narrow gap in r²SCAN of a compound of Sb, Te, Hg or Tl can be too wide as well as too narrow."]}, "run_times": {"this_property": ["Our DFT code, r²SCAN single point with Bader charges (12 atoms, 180 k-points): 46 s on 4 vCPUs (Intel Xeon)."]}}